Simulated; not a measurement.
{"material": "amorphous Al₀.₆La₀.₄O₁.₅ on Ge", "family": "amorphous insulators on silicon, germanium and other cubic channels", "design": {"channel": "Ge", "host": "Al", "guest": "La", "share": 0.4, "nitrogen": 0}, "what": "one periodic stack of amorphous Al₀.₆La₀.₄O₁.₅ and Ge(001), with two interfaces", "formula": "Al31La21Ge88O94", "method": "A stack is periodic, with two abrupt interfaces on Ge(001), and has no native oxide, interlayer, hydrogen or fixed charge. The insulator has just enough extra anions to take the electrons of the faces' cut bonds. The insulator was melted and quenched between the faces by the learned potential PET-MAD, with every mass set to 25 u, under restraints that keep the channel whole, its back bonds free of anions, the anions apart and the film unpolarised. Then r²SCAN relaxed it for up to about eight steps at one k-point, with the channel's inner planes held, and lined up the two sides by the potentials at their atoms. The insulator's edges are medians over 6 cells of the glass alone, which PET-MAD quenched and r²SCAN relaxed. They are from PBE0 with 1/ε∞ of exact exchange, in one snapshot of PET-MAD's zero-point and 300 K vibrations. The channel's edges are HSE06's at r²SCAN's lattice, with the valence edge raised as spin–orbit coupling raises r²SCAN's. The code is our DFT code, but for the channel's lattice and spin–orbit shift and the glass's ε∞, which are VASP's.", "check_against_measurements": {"summary": "This method failed its check, against internal photoemission from one group on 12 channels and photoemission from seven groups on silicon. Between channels, a change in the insulator's conduction edge over the channel's valence edge was 0.68 eV off (root mean square), where 0.5 was allowed and predicting no change gives 0.70. A change of insulator was 0.69 eV off for electrons, against 0.64, and 0.87 for holes, against 0.92. Without silica, both were about twice as far off as predicting no change. Against internal photoemission, the conduction edges of insulators other than silica lay 0.5 eV too low on silicon, on average, and 0.5 eV too high on germanium. Barriers for holes were 0.7 eV too high on average, and Al₂O₃'s and HfO₂'s on silicon 0.9 to 2.3 eV too high. Nine of the alloy channels weren't compared, SiGe among them. The channel's gap, which the barrier for electrons subtracts, is unchecked, as are the density, the permittivity and the bonds.", "properties": {}}, "caveats": ["The potential feels no long-range field, and it sets where the ions near the interface end up, and so the interface's dipole. Melting eight pairs again in r²SCAN moved their mean barriers by up to 0.7 eV, and the standard errors leave that out.", "A stack has a gap if r²SCAN gives it over 0.3 eV at its one k-point. The others are averaged in, and the mean is unsound if they are the majority.", "By our own rule, a cell is partly crystallised if its cations' strongest Bragg peak is over half a perfect crystal's. Glassy ones have 0.15 to 0.4 of it, and some lie between.", "The hybrid's gaps of these glasses can miss those of real films by about 2 eV either way. Silica's is 9.9 eV against a measured 8.9 (Afanas'ev and Stesmans, 2000)."], "against_photoemission": "This very pair wasn't compared. In the check's Al₂O₃ on Ge, the insulator's conduction edge over the channel's valence edge is 0.58 eV above one group's measured value, and the barrier for holes is 0.48 eV above what follows from that group's gap of the insulator. This design may miss by another amount.", "this_stack": {"electron_barrier_ev": 2.836, "hole_barrier_ev": 2.872, "r2scan_gap_at_one_k_point_ev": 0.918}, "mean_of_all_stacks": {"electron_barrier_ev": 2.874, "hole_barrier_ev": 2.834, "percent_with_a_gap": 90.0}, "partly_crystallised": false, "strongest_bragg_peak_of_the_cations": 0.178, "mean_atom_of_the_channel_faces": {"bonds_to_insulator_anions": 2.0, "bonds_to_insulator_cations": 0.0, "bonds_along_the_face": 0.0, "share_with_under_four_bonds": 0.062}, "largest_force_left_ev_angstrom": 0.647, "quench_ps": 13.8, "structure_from_learned_potential": {"lattice_angstrom": [[11.361, 0.0, 0.0], [0.0, 11.361, 0.0], [0.0, 0.0, 31.842]], "sites_fractional": [["Ge", 0.9809, 0.9824, 0.4441], ["Ge", 0.2936, 0.2588, 0.4464], ["Ge", 0.0352, 0.543, 0.4498], ["Ge", 0.2606, 0.7351, 0.4611], ["Ge", 0.5362, 0.0328, 0.4392], ["Ge", 0.7502, 0.2503, 0.4458], ["Ge", 0.4978, 0.4872, 0.4537], ["Ge", 0.7865, 0.7603, 0.4441], ["Ge", 0.1354, 0.3783, 0.4097], ["Ge", 0.3889, 0.1328, 0.3948], ["Ge", 0.1376, 0.869, 0.4054], ["Ge", 0.3792, 0.6218, 0.4055], ["Ge", 0.6286, 0.3876, 0.403], ["Ge", 0.8796, 0.1283, 0.4005], ["Ge", 0.6336, 0.8698, 0.4022], ["Ge", 0.8964, 0.6288, 0.3977], ["Ge", 0.0074, 0.2572, 0.3598], ["Ge", 0.2505, 0.0007, 0.3581], ["Ge", 0.0112, 0.7618, 0.3552], ["Ge", 0.25, 0.5021, 0.3595], ["Ge", 0.5125, 0.2611, 0.3549], ["Ge", 0.7525, 0.0015, 0.3568], ["Ge", 0.4987, 0.7495, 0.3591], ["Ge", 0.7568, 0.5052, 0.3579], ["Ge", 0.125, 0.125, 0.3122], ["Ge", 0.375, 0.375, 0.3122], ["Ge", 0.125, 0.625, 0.3122], ["Ge", 0.375, 0.875, 0.3122], ["Ge", 0.625, 0.125, 0.3122], ["Ge", 0.875, 0.375, 0.3122], ["Ge", 0.625, 0.625, 0.3122], ["Ge", 0.875, 0.875, 0.3122], ["Ge", 0.0, 0.0, 0.2676], ["Ge", 0.25, 0.25, 0.2676], ["Ge", 0.0, 0.5, 0.2676], ["Ge", 0.25, 0.75, 0.2676], ["Ge", 0.5, 0.0, 0.2676], ["Ge", 0.75, 0.25, 0.2676], ["Ge", 0.5, 0.5, 0.2676], ["Ge", 0.75, 0.75, 0.2676], ["Ge", 0.125, 0.375, 0.223], ["Ge", 0.375, 0.125, 0.223], ["Ge", 0.125, 0.875, 0.223], ["Ge", 0.375, 0.625, 0.223], ["Ge", 0.625, 0.375, 0.223], ["Ge", 0.875, 0.125, 0.223], ["Ge", 0.625, 0.875, 0.223], ["Ge", 0.875, 0.625, 0.223], ["Ge", 0.0, 0.25, 0.1784], ["Ge", 0.25, 0.0, 0.1784], ["Ge", 0.0, 0.75, 0.1784], ["Ge", 0.25, 0.5, 0.1784], ["Ge", 0.5, 0.25, 0.1784], ["Ge", 0.75, 0.0, 0.1784], ["Ge", 0.5, 0.75, 0.1784], ["Ge", 0.75, 0.5, 0.1784], ["Ge", 0.125, 0.125, 0.1338], ["Ge", 0.375, 0.375, 0.1338], ["Ge", 0.125, 0.625, 0.1338], ["Ge", 0.375, 0.875, 0.1338], ["Ge", 0.625, 0.125, 0.1338], ["Ge", 0.875, 0.375, 0.1338], ["Ge", 0.625, 0.625, 0.1338], ["Ge", 0.875, 0.875, 0.1338], ["Ge", 0.9912, 0.0053, 0.0916], ["Ge", 0.256, 0.2483, 0.0877], ["Ge", 0.0006, 0.4938, 0.0877], ["Ge", 0.2493, 0.7552, 0.0904], ["Ge", 0.5027, 0.9969, 0.087], ["Ge", 0.744, 0.2582, 0.0879], ["Ge", 0.4954, 0.503, 0.0892], ["Ge", 0.7587, 0.7451, 0.0874], ["Ge", 0.1344, 0.3755, 0.0434], ["Ge", 0.3765, 0.1211, 0.0409], ["Ge", 0.1081, 0.8716, 0.0505], ["Ge", 0.3816, 0.6401, 0.0462], ["Ge", 0.6068, 0.3743, 0.042], ["Ge", 0.8831, 0.1412, 0.0467], ["Ge", 0.6431, 0.8799, 0.0434], ["Ge", 0.8728, 0.6088, 0.0404], ["Ge", 0.0219, 0.2397, 0.998], ["Ge", 0.2096, 0.015, 0.0085], ["Ge", 0.0258, 0.7194, 0.0026], ["Ge", 0.2475, 0.5244, 0.0049], ["Ge", 0.5157, 0.2244, 0.9922], ["Ge", 0.7567, 0.0293, 0.0009], ["Ge", 0.5328, 0.7399, 0.0009], ["Ge", 0.7138, 0.5097, 0.996], ["O", 0.2179, 0.9647, 0.7241], ["O", 0.2357, 0.915, 0.9672], ["O", 0.9692, 0.7717, 0.9546], ["Al", 0.1985, 0.679, 0.8811], ["Al", 0.8686, 0.3623, 0.5419], ["O", 0.8386, 0.5057, 0.562], ["La", 0.0997, 0.1135, 0.5481], ["O", 0.1227, 0.6616, 0.4696], ["O", 0.4753, 0.9844, 0.4872], ["La", 0.3905, 0.3487, 0.7922], ["O", 0.3089, 0.5562, 0.6702], ["O", 0.3183, 0.6153, 0.5896], ["O", 0.7113, 0.6169, 0.8101], ["O", 0.6453, 0.0939, 0.8856], ["O", 0.6028, 0.3022, 0.786], ["O", 0.4041, 0.359, 0.4638], ["O", 0.272, 0.6399, 0.833], ["Al", 0.3597, 0.8842, 0.9386], ["Al", 0.2175, 0.6124, 0.7811], ["O", 0.8643, 0.8857, 0.4632], ["La", 0.0284, 0.9781, 0.9134], ["La", 0.5606, 0.7199, 0.5261], ["O", 0.6274, 0.9242, 0.6518], ["O", 0.1819, 0.0029, 0.8656], ["O", 0.7465, 0.897, 0.5678], ["O", 0.9403, 0.023, 0.7061], ["Al", 0.2939, 0.4371, 0.7045], ["O", 0.7243, 0.4328, 0.9488], ["La", 0.6271, 0.3355, 0.7101], ["Al", 0.9441, 0.6809, 0.9092], ["La", 0.6822, 0.9072, 0.9013], ["La", 0.8949, 0.7793, 0.8189], ["O", 0.4544, 0.9995, 0.7061], ["La", 0.778, 0.8425, 0.7027], ["O", 0.9635, 0.1789, 0.8786], ["La", 0.7616, 0.2367, 0.9171], ["La", 0.6901, 0.5573, 0.8866], ["O", 0.3434, 0.4624, 0.9686], ["O", 0.1814, 0.3379, 0.6881], ["La", 0.4178, 0.0535, 0.6081], ["O", 0.9854, 0.1197, 0.7881], ["O", 0.5421, 0.7619, 0.7647], ["O", 0.0674, 0.9165, 0.5826], ["La", 0.0581, 0.3735, 0.8841], ["La", 0.1883, 0.1252, 0.8078], ["Al", 0.8667, 0.6218, 0.5262], ["O", 0.9435, 0.5206, 0.4928], ["Al", 0.897, 0.1713, 0.6118], ["O", 0.8489, 0.4202, 0.7869], ["O", 0.8936, 0.9633, 0.8583], ["O", 0.6511, 0.1406, 0.9834], ["O", 0.0512, 0.7895, 0.7132], ["Al", 0.321, 0.0776, 0.7128], ["O", 0.4073, 0.9239, 0.8207], ["O", 0.5539, 0.6895, 0.6733], ["Al", 0.3439, 0.5473, 0.5397], ["Al", 0.9636, 0.9892, 0.7598], ["O", 0.3411, 0.6801, 0.5077], ["O", 0.7751, 0.1775, 0.8192], ["O", 0.5193, 0.7152, 0.8562], ["La", 0.7296, 0.0826, 0.5342], ["La", 0.0254, 0.3634, 0.7441], ["O", 0.7965, 0.2867, 0.4975], ["O", 0.2184, 0.2655, 0.5938], ["O", 0.0706, 0.904, 0.7877], ["O", 0.491, 0.8278, 0.9568], ["O", 0.8088, 0.7387, 0.889], ["O", 0.4652, 0.5433, 0.7973], ["O", 0.0356, 0.1703, 0.6351], ["Al", 0.4211, 0.6014, 0.8458], ["Al", 0.5825, 0.6157, 0.7742], ["O", 0.2374, 0.4455, 0.5301], ["O", 0.2486, 0.8778, 0.4861], ["O", 0.8545, 0.6737, 0.7454], ["O", 0.1225, 0.7097, 0.6291], ["O", 0.66, 0.5285, 0.7373], ["Al", 0.3843, 0.1835, 0.9], ["O", 0.5551, 0.1754, 0.6586], ["O", 0.3262, 0.1714, 0.7563], ["O", 0.961, 0.2958, 0.9526], ["Al", 0.9042, 0.8788, 0.5825], ["O", 0.7002, 0.064, 0.7211], ["O", 0.6427, 0.3828, 0.6378], ["O", 0.4066, 0.1855, 0.8452], ["O", 0.7254, 0.3743, 0.8634], ["O", 0.9251, 0.5331, 0.8981], ["O", 0.1426, 0.6276, 0.9836], ["O", 0.8229, 0.008, 0.9506], ["Al", 0.6351, 0.8474, 0.6028], ["O", 0.1067, 0.1091, 0.9797], ["O", 0.1363, 0.3176, 0.8149], ["La", 0.4075, 0.7882, 0.6961], ["Al", 0.0026, 0.6509, 0.7302], ["La", 0.5812, 0.0953, 0.8158], ["Al", 0.5884, 0.0452, 0.6845], ["Al", 0.5259, 0.8221, 0.8156], ["O", 0.5945, 0.1501, 0.5785], ["O", 0.3877, 0.0151, 0.9078], ["O", 0.2631, 0.1473, 0.4844], ["O", 0.2978, 0.8006, 0.8958], ["O", 0.8033, 0.2673, 0.5818], ["O", 0.648, 0.1303, 0.4613], ["O", 0.8557, 0.2737, 0.7192], ["O", 0.649, 0.9039, 0.8304], ["La", 0.5313, 0.5508, 0.6233], ["Al", 0.7417, 0.3261, 0.8114], ["O", 0.838, 0.9053, 0.7681], ["O", 0.2, 0.5343, 0.9018], ["O", 0.8905, 0.8305, 0.6384], ["O", 0.7839, 0.1549, 0.6485], ["O", 0.4819, 0.2421, 0.9389], ["La", 0.0947, 0.9272, 0.6565], ["Al", 0.8303, 0.1337, 0.7012], ["O", 0.7531, 0.6857, 0.4927], ["O", 0.4321, 0.3796, 0.7183], ["O", 0.9931, 0.531, 0.6974], ["O", 0.2413, 0.4781, 0.7554], ["O", 0.2912, 0.0151, 0.5526], ["O", 0.0028, 0.0609, 0.4897], ["Al", 0.1598, 0.8422, 0.7495], ["Al", 0.326, 0.0085, 0.499], ["Al", 0.9011, 0.1068, 0.8352], ["O", 0.0169, 0.3147, 0.5478], ["O", 0.1069, 0.4854, 0.6077], ["Al", 0.2128, 0.584, 0.6286], ["O", 0.2695, 0.1218, 0.6626], ["O", 0.0579, 0.7429, 0.8775], ["O", 0.9267, 0.7301, 0.5591], ["O", 0.268, 0.735, 0.7528], ["Al", 0.7874, 0.5491, 0.7677], ["O", 0.0628, 0.6271, 0.7807], ["Al", 0.6634, 0.2366, 0.6188], ["Al", 0.3182, 0.934, 0.8644], ["La", 0.9416, 0.6098, 0.6227], ["O", 0.6309, 0.6371, 0.9753], ["Al", 0.1462, 0.3847, 0.5677], ["O", 0.4975, 0.5395, 0.547], ["Al", 0.3221, 0.44, 0.9148], ["La", 0.2385, 0.808, 0.57], ["O", 0.5011, 0.8735, 0.5751], ["O", 0.9005, 0.0534, 0.5761], ["Al", 0.1749, 0.2368, 0.646], ["O", 0.6475, 0.6943, 0.5921], ["O", 0.2685, 0.2942, 0.9043], ["O", 0.301, 0.8846, 0.635], ["O", 0.4374, 0.4889, 0.8822]]}, "structure_after_r2scan": {"lattice_angstrom": [[11.361, 0.0, 0.0], [0.0, 11.361, 0.0], [0.0, 0.0, 31.842]], "sites_fractional": [["Ge", 0.9629, 0.9851, 0.4441], ["Ge", 0.2874, 0.2539, 0.4466], ["Ge", 0.0298, 0.5386, 0.4448], ["Ge", 0.2712, 0.7121, 0.4563], ["Ge", 0.5249, 0.0231, 0.4377], ["Ge", 0.7359, 0.242, 0.4445], ["Ge", 0.4961, 0.4749, 0.4585], ["Ge", 0.7784, 0.756, 0.4425], ["Ge", 0.1341, 0.3734, 0.4088], ["Ge", 0.388, 0.1364, 0.3946], ["Ge", 0.1309, 0.8996, 0.4073], ["Ge", 0.3912, 0.6056, 0.4028], ["Ge", 0.6223, 0.3871, 0.4026], ["Ge", 0.8706, 0.1287, 0.3984], ["Ge", 0.6279, 0.8661, 0.4014], ["Ge", 0.8911, 0.6288, 0.3959], ["Ge", 0.0055, 0.2547, 0.3589], ["Ge", 0.2554, 0.0051, 0.3566], ["Ge", 0.0156, 0.7635, 0.3568], ["Ge", 0.2492, 0.4981, 0.3586], ["Ge", 0.513, 0.2611, 0.3539], ["Ge", 0.7482, 0.9977, 0.356], ["Ge", 0.4972, 0.7459, 0.3575], ["Ge", 0.7534, 0.5024, 0.3569], ["Ge", 0.125, 0.125, 0.3122], ["Ge", 0.375, 0.375, 0.3122], ["Ge", 0.125, 0.625, 0.3122], ["Ge", 0.375, 0.875, 0.3122], ["Ge", 0.625, 0.125, 0.3122], ["Ge", 0.875, 0.375, 0.3122], ["Ge", 0.625, 0.625, 0.3122], ["Ge", 0.875, 0.875, 0.3122], ["Ge", 0.0, 0.0, 0.2676], ["Ge", 0.25, 0.25, 0.2676], ["Ge", 0.0, 0.5, 0.2676], ["Ge", 0.25, 0.75, 0.2676], ["Ge", 0.5, 0.0, 0.2676], ["Ge", 0.75, 0.25, 0.2676], ["Ge", 0.5, 0.5, 0.2676], ["Ge", 0.75, 0.75, 0.2676], ["Ge", 0.125, 0.375, 0.223], ["Ge", 0.375, 0.125, 0.223], ["Ge", 0.125, 0.875, 0.223], ["Ge", 0.375, 0.625, 0.223], ["Ge", 0.625, 0.375, 0.223], ["Ge", 0.875, 0.125, 0.223], ["Ge", 0.625, 0.875, 0.223], ["Ge", 0.875, 0.625, 0.223], ["Ge", 0.0, 0.25, 0.1784], ["Ge", 0.25, 0.0, 0.1784], ["Ge", 0.0, 0.75, 0.1784], ["Ge", 0.25, 0.5, 0.1784], ["Ge", 0.5, 0.25, 0.1784], ["Ge", 0.75, 0.0, 0.1784], ["Ge", 0.5, 0.75, 0.1784], ["Ge", 0.75, 0.5, 0.1784], ["Ge", 0.125, 0.125, 0.1338], ["Ge", 0.375, 0.375, 0.1338], ["Ge", 0.125, 0.625, 0.1338], ["Ge", 0.375, 0.875, 0.1338], ["Ge", 0.625, 0.125, 0.1338], ["Ge", 0.875, 0.375, 0.1338], ["Ge", 0.625, 0.625, 0.1338], ["Ge", 0.875, 0.875, 0.1338], ["Ge", 0.9905, 0.0044, 0.0922], ["Ge", 0.2527, 0.249, 0.088], ["Ge", 0.9973, 0.4943, 0.0879], ["Ge", 0.2471, 0.7559, 0.0907], ["Ge", 0.4995, 0.9975, 0.0876], ["Ge", 0.7414, 0.2581, 0.0884], ["Ge", 0.4946, 0.5028, 0.0897], ["Ge", 0.7554, 0.7461, 0.0876], ["Ge", 0.1259, 0.371, 0.0433], ["Ge", 0.3676, 0.1162, 0.0412], ["Ge", 0.1011, 0.8666, 0.0506], ["Ge", 0.3742, 0.6351, 0.0469], ["Ge", 0.6003, 0.3698, 0.0424], ["Ge", 0.875, 0.1347, 0.0477], ["Ge", 0.6335, 0.8764, 0.0435], ["Ge", 0.8645, 0.6059, 0.0407], ["Ge", 0.0107, 0.2319, 0.9991], ["Ge", 0.1998, 0.0088, 0.0085], ["Ge", 0.0162, 0.7145, 0.0025], ["Ge", 0.2393, 0.5204, 0.0059], ["Ge", 0.5048, 0.2192, 0.9931], ["Ge", 0.7451, 0.026, 0.0021], ["Ge", 0.5211, 0.7362, 0.0017], ["Ge", 0.7028, 0.505, 0.9961], ["O", 0.1919, 0.9459, 0.7219], ["O", 0.2202, 0.9065, 0.9676], ["O", 0.9546, 0.7591, 0.9541], ["Al", 0.1746, 0.6676, 0.8813], ["Al", 0.8447, 0.347, 0.542], ["O", 0.8207, 0.4951, 0.5565], ["La", 0.0797, 0.1008, 0.5498], ["O", 0.1226, 0.6656, 0.4524], ["O", 0.4616, 0.9765, 0.4859], ["La", 0.3594, 0.3322, 0.7921], ["O", 0.2814, 0.5405, 0.6702], ["O", 0.2887, 0.602, 0.5903], ["O", 0.6798, 0.6036, 0.8097], ["O", 0.6243, 0.0821, 0.8881], ["O", 0.5741, 0.2862, 0.7863], ["O", 0.3936, 0.353, 0.4672], ["O", 0.2422, 0.6234, 0.8327], ["Al", 0.3414, 0.8716, 0.9383], ["Al", 0.1853, 0.5975, 0.7808], ["O", 0.8584, 0.8788, 0.4629], ["La", 0.0057, 0.9642, 0.9142], ["La", 0.551, 0.7061, 0.5288], ["O", 0.6056, 0.9135, 0.652], ["O", 0.1581, 0.9923, 0.8668], ["O", 0.7207, 0.882, 0.5657], ["O", 0.9106, 0.0121, 0.7062], ["Al", 0.2643, 0.4214, 0.7044], ["O", 0.706, 0.428, 0.949], ["La", 0.5985, 0.3201, 0.7104], ["Al", 0.9234, 0.6655, 0.9092], ["La", 0.6618, 0.8965, 0.9037], ["La", 0.8637, 0.7674, 0.8191], ["O", 0.4252, 0.9868, 0.7037], ["La", 0.7511, 0.8315, 0.7027], ["O", 0.9386, 0.1668, 0.88], ["La", 0.7427, 0.2298, 0.9165], ["La", 0.6551, 0.5479, 0.8866], ["O", 0.3331, 0.4581, 0.969], ["O", 0.151, 0.3239, 0.6869], ["La", 0.3902, 0.0367, 0.6053], ["O", 0.9544, 0.1096, 0.7885], ["O", 0.512, 0.7501, 0.7656], ["O", 0.0407, 0.907, 0.583], ["La", 0.0423, 0.3599, 0.8859], ["La", 0.1587, 0.108, 0.8072], ["Al", 0.8569, 0.614, 0.5231], ["O", 0.9527, 0.5327, 0.4913], ["Al", 0.8687, 0.1573, 0.61], ["O", 0.8162, 0.407, 0.7857], ["O", 0.8679, 0.9518, 0.8593], ["O", 0.6426, 0.1396, 0.985], ["O", 0.0163, 0.7786, 0.7137], ["Al", 0.2912, 0.0629, 0.711], ["O", 0.3824, 0.9126, 0.8214], ["O", 0.5233, 0.6801, 0.6746], ["Al", 0.3204, 0.539, 0.5404], ["Al", 0.9324, 0.9795, 0.7601], ["O", 0.3174, 0.6768, 0.5088], ["O", 0.749, 0.1695, 0.8223], ["O", 0.4893, 0.6988, 0.856], ["La", 0.697, 0.0708, 0.5339], ["La", 0.9947, 0.3522, 0.7431], ["O", 0.7786, 0.2783, 0.4962], ["O", 0.1943, 0.2547, 0.5928], ["O", 0.0425, 0.8963, 0.787], ["O", 0.4751, 0.8177, 0.9564], ["O", 0.7855, 0.7214, 0.8905], ["O", 0.434, 0.5281, 0.7962], ["O", 0.0088, 0.1554, 0.6323], ["Al", 0.3916, 0.5857, 0.8449], ["Al", 0.5506, 0.6027, 0.7735], ["O", 0.2131, 0.4386, 0.5295], ["O", 0.2472, 0.8727, 0.458], ["O", 0.8223, 0.6621, 0.7452], ["O", 0.0936, 0.6958, 0.6306], ["O", 0.6285, 0.5153, 0.7368], ["Al", 0.365, 0.1727, 0.9015], ["O", 0.5256, 0.1615, 0.6565], ["O", 0.2933, 0.1548, 0.755], ["O", 0.945, 0.2846, 0.9543], ["Al", 0.8777, 0.8686, 0.5814], ["O", 0.6699, 0.0586, 0.7205], ["O", 0.6144, 0.3704, 0.6377], ["O", 0.3833, 0.1732, 0.8464], ["O", 0.6924, 0.3663, 0.8635], ["O", 0.9132, 0.5168, 0.899], ["O", 0.1362, 0.626, 0.985], ["O", 0.8065, 0.9965, 0.952], ["Al", 0.6151, 0.8351, 0.6041], ["O", 0.0962, 0.1032, 0.9808], ["O", 0.118, 0.3014, 0.8162], ["La", 0.3758, 0.777, 0.6974], ["Al", 0.97, 0.6389, 0.73], ["La", 0.557, 0.0821, 0.8183], ["Al", 0.56, 0.0339, 0.6835], ["Al", 0.499, 0.8088, 0.8169], ["O", 0.5647, 0.1411, 0.5772], ["O", 0.3672, 0.0035, 0.908], ["O", 0.2509, 0.1365, 0.4813], ["O", 0.2744, 0.7893, 0.896], ["O", 0.7749, 0.2554, 0.581], ["O", 0.6363, 0.1206, 0.4593], ["O", 0.8297, 0.2624, 0.7172], ["O", 0.6227, 0.8882, 0.8331], ["La", 0.5003, 0.5388, 0.6258], ["Al", 0.711, 0.3156, 0.8119], ["O", 0.8072, 0.8962, 0.7687], ["O", 0.1828, 0.525, 0.9037], ["O", 0.8601, 0.8198, 0.6371], ["O", 0.7561, 0.1408, 0.6469], ["O", 0.4662, 0.2295, 0.9402], ["La", 0.0652, 0.9154, 0.6566], ["Al", 0.8017, 0.1228, 0.6998], ["O", 0.7422, 0.6788, 0.4902], ["O", 0.4019, 0.3632, 0.7178], ["O", 0.9608, 0.5205, 0.6965], ["O", 0.2097, 0.4638, 0.7547], ["O", 0.2643, 0.9825, 0.5441], ["O", 0.993, 0.0598, 0.4891], ["Al", 0.1281, 0.8291, 0.749], ["Al", 0.3073, 0.9928, 0.4915], ["Al", 0.8749, 0.0959, 0.8366], ["O", 0.993, 0.3022, 0.5474], ["O", 0.0791, 0.4722, 0.6073], ["Al", 0.1833, 0.5697, 0.6295], ["O", 0.2385, 0.1065, 0.661], ["O", 0.034, 0.7311, 0.8768], ["O", 0.9076, 0.7214, 0.5583], ["O", 0.2344, 0.7204, 0.7527], ["Al", 0.7556, 0.537, 0.7671], ["O", 0.0304, 0.6117, 0.7801], ["Al", 0.6342, 0.2248, 0.6182], ["Al", 0.2944, 0.9243, 0.8651], ["La", 0.9109, 0.5974, 0.6216], ["O", 0.6183, 0.6323, 0.9768], ["Al", 0.1213, 0.3748, 0.5666], ["O", 0.4726, 0.5309, 0.5487], ["Al", 0.3046, 0.4305, 0.916], ["La", 0.206, 0.7907, 0.5712], ["O", 0.4826, 0.8617, 0.5755], ["O", 0.8724, 0.0409, 0.5736], ["Al", 0.1468, 0.2236, 0.6447], ["O", 0.6291, 0.6807, 0.5953], ["O", 0.2515, 0.2842, 0.9076], ["O", 0.2728, 0.8726, 0.6322], ["O", 0.4171, 0.476, 0.8818]]}, "definitions": "The barrier for holes is the channel's valence edge less the insulator's, and that for electrons is the insulator's conduction edge less the channel's. By our own rule, the glass's valence edge passes over one filled level for every 20 anions, which in oxides usually puts it 0.2 to 0.7 eV under the highest, and with nitrogen can put it further. Its conduction edge passes over up to as many empty levels that are spread over fewer than ten atoms.", "run_times": ["r²SCAN and HSE06 on the channel's crystal in our DFT code (8 atoms): 44 s on 16 vCPUs (Intel Xeon).", "melt, quench and vibrations of the glass with PET-MAD, 6 runs (105 atoms): 1,071 to 1,302 s each on 4 vCPUs (Intel Xeon).", "r²SCAN relaxation of the glass in our DFT code, 6 runs (105 atoms): 210 to 512 s each on 16 vCPUs (AMD EPYC, Intel Xeon).", "levels of the glass in our DFT code, once with HSE06 and twice with dielectric-dependent PBE0, 6 runs (105 atoms): 208 to 375 s each on 16 vCPUs (AMD EPYC).", "melt and quench of the insulator on the channel with PET-MAD, 10 runs (234 atoms): 540 to 1,169 s each on 16 vCPUs (AMD EPYC, Intel Xeon).", "r²SCAN relaxation of the stack in our DFT code, 10 runs (234 atoms): 263 to 617 s each on 16 vCPUs (AMD EPYC, Intel Xeon)."]}